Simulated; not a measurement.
{"formula": "C10H7BF2N2O2", "space_group": "P-1", "property": "band gap under pressure", "method": {"name": "r²SCAN+rVV10, from cells of slightly less and more volume with the shape and atoms relaxed, at 0 K", "program": "dft", "known_error": "In our tests of r²SCAN on nine mostly stiff crystals without moments, the gap's dE/d ln V was on average 1.0 eV from the measured one and its dE/dP 7 meV per GPa, though a soft crystal's error per GPa can be many times that."}, "notes": ["Its molecules, chains or layers are only weakly bound to one another, so the modulus, and any slope per GPa, is rough.", "The remaining notes are on the crystal's structure and ground state.", "In a crystal of molecules, the gap in r²SCAN+rVV10 was typically 35 to 45% narrower than by G₀W₀ in our tests."], "structure": {"cell": {"a": 7.041, "b": 8.497, "c": 9.127, "alpha": 87.51, "beta": 68.23, "gamma": 67.53}, "sites": [["C", "2i", 0.128, 0.3864, 0.1715], ["C", "2i", 0.1438, 0.2745, 0.2843], ["C", "2i", 0.2011, 0.5195, 0.1671], ["C", "2i", 0.2241, 0.9467, 0.7048], ["C", "2i", 0.2281, 0.2955, 0.3954], ["C", "2i", 0.2702, 0.856, 0.9213], ["C", "2i", 0.2738, 0.743, 0.043], ["C", "2i", 0.2782, 0.0621, 0.7623], ["C", "2i", 0.2919, 0.4297, 0.3903], ["C", "2i", 0.3085, 1.0034, 0.9024], ["H", "2i", 0.0605, 0.3755, 0.0851], ["H", "2i", 0.0919, 0.1695, 0.2872], ["H", "2i", 0.1885, 0.9354, 0.6014], ["H", "2i", 0.2416, 0.209, 0.4847], ["H", "2i", 0.2955, 0.1755, 0.7124], ["H", "2i", 0.3556, 0.4549, 0.474], ["H", "2i", 0.3504, 0.0636, 0.9805], ["B", "2i", 0.3363, 0.6981, 0.2882], ["O", "2i", 0.2173, 0.8209, 0.8005], ["O", "2i", 0.3624, 0.7727, 0.1379], ["N", "2i", 0.1953, 0.6251, 0.0513], ["N", "2i", 0.278, 0.5392, 0.2792], ["F", "2i", 0.1602, 0.8188, 0.4113], ["F", "2i", 0.4699, 0.3528, 0.6842]], "relaxed_in": "r²SCAN+rVV10", "starting_structure": "a measured one from the Crystallography Open Database"}, "values": {"gap_slope_with_pressure_meV_per_GPa": -129, "gap_slope_with_log_volume_eV": 1.51, "least_direct_gap_slope_with_log_volume_eV": 1.38, "hydrostatic_bulk_modulus_GPa": 11.7}, "ground_state": {"method": "r²SCAN+rVV10", "program": "dft", "energy_above_hull_meV_per_atom": 260, "band_gap_eV": 2.52, "magnetic_order": "none"}, "notes_on_the_results": {"notes": ["With 2% less and more volume (steps of 0.02 in ln V), and the shape and atoms relaxed, the pressure changes by +0.26 and −0.21 GPa, which is a bulk modulus of 11.7 GPa. Each 1% of volume changes a by 0.08%, b by 0.56% and c by 0.08%, and the angles too.", "The r²SCAN+rVV10 gap changes by −30 meV when squeezed and by +30 meV when stretched, so dE/d ln V is 1.51 eV and dE/dP is −129.3 meV per GPa.", "The least direct gap changes by −27 meV when squeezed and by +28 meV when stretched, so its dE/d ln V is 1.38 eV and its dE/dP is −118.0 meV per GPa.", "The remaining notes are on the crystal's structure and ground state.", "Its volume ends 5% smaller than in the measured structure from which it began. The calculation leaves out thermal and zero-point expansion."]}, "run_times": {"this_property": ["r²SCAN+rVV10 relaxation in a fixed cell, 11 runs (48 atoms, 96 k-points): from 26 s (1 step) to 2.4 min (9 steps) on 16 vCPUs (Intel Xeon), summing to 16 min.", "r²SCAN+rVV10 single point with band energies, 3 runs (48 atoms, 24 k-points, bands at 50 k-points): 14 to 19 s each on 16 vCPUs (Intel Xeon), summing to 50 s.", "Together these used 4.5 vCPU-hours."]}}